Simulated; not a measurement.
{"formula": "Mg7Al22O40", "space_group": "Cm", "property": "band gap", "method": {"name": "HSE06, without phonons or spin–orbit coupling, but for the values that name the coupling", "program": "dft"}, "notes": ["Coordinates of k are in the reciprocal axes of the conventional cell."], "values": {"band_gap_eV": 5.6, "gap_type": "direct", "valence_top_at": "Γ", "conduction_bottom_at": "Γ", "least_direct_gap_eV": 5.6, "band_gap_with_spin_orbit_eV": 5.6}, "structure": {"cell": {"a": 9.82, "b": 5.678, "c": 23.395, "beta": 98.23}, "sites": [["Mg", "2a", 0, 0, 0], ["Mg", "2a", 0.0557, 0, 0.1555], ["Mg", "2a", 0.1253, 0, 0.8774], ["Mg", "2a", 0.2491, 0, 0.7523], ["Mg", "2a", 0.4055, 0, 0.2057], ["Mg", "2a", 0.6557, 0, 0.9549], ["Mg", "2a", 0.7177, 0, 0.6749], ["Al", "2a", 0.1438, 0, 0.3868], ["Al", "2a", 0.1829, 0, 0.5999], ["Al", "2a", 0.3281, 0, 0.9783], ["Al", "2a", 0.4617, 0, 0.3589], ["Al", "2a", 0.5039, 0, 0.5732], ["Al", "2a", 0.5293, 0, 0.08], ["Al", "2a", 0.5886, 0, 0.7994], ["Al", "2a", 0.7308, 0, 0.1802], ["Al", "2a", 0.8008, 0, 0.4087], ["Al", "2a", 0.853, 0, 0.5509], ["Al", "2a", 0.918, 0, 0.774], ["Al", "2a", 0.9313, 0, 0.2822], ["Al", "4b", 0.0751, 0.2511, 0.4801], ["Al", "4b", 0.1819, 0.2521, 0.2818], ["Al", "4b", 0.2797, 0.249, 0.0797], ["Al", "4b", 0.3724, 0.2452, 0.8781], ["Al", "4b", 0.4668, 0.2542, 0.6763], ["O", "2a", 0.0531, 0, 0.7219], ["O", "2a", 0.0862, 0, 0.242], ["O", "2a", 0.1587, 0, 0.5241], ["O", "2a", 0.196, 0, 0.0334], ["O", "2a", 0.2739, 0, 0.3307], ["O", "2a", 0.2851, 0, 0.835], ["O", "2a", 0.3772, 0, 0.1233], ["O", "2a", 0.3719, 0, 0.6268], ["O", "2a", 0.4621, 0, 0.9262], ["O", "2a", 0.4906, 0, 0.4329], ["O", "2a", 0.5584, 0, 0.7213], ["O", "2a", 0.6011, 0, 0.2359], ["O", "2a", 0.6645, 0, 0.5272], ["O", "2a", 0.6827, 0, 0.0396], ["O", "2a", 0.7746, 0, 0.8254], ["O", "2a", 0.7809, 0, 0.3285], ["O", "2a", 0.862, 0, 0.1298], ["O", "2a", 0.8755, 0, 0.6279], ["O", "2a", 0.9608, 0, 0.9163], ["O", "2a", 0.9872, 0, 0.4287], ["O", "4b", 0.0106, 0.2405, 0.8244], ["O", "4b", 0.0349, 0.2359, 0.3286], ["O", "4b", 0.1037, 0.2604, 0.626], ["O", "4b", 0.1392, 0.2774, 0.1298], ["O", "4b", 0.2119, 0.2508, 0.4273], ["O", "4b", 0.2424, 0.2292, 0.9293], ["O", "4b", 0.3236, 0.2777, 0.2362], ["O", "4b", 0.3335, 0.2712, 0.7236], ["O", "4b", 0.4231, 0.2243, 0.034], ["O", "4b", 0.4352, 0.248, 0.5275]], "relaxed_in": "r²SCAN", "starting_structure": "a calculated one from the Materials Project"}, "ground_state": {"method": "r²SCAN", "program": "dft", "energy_above_hull_meV_per_atom": 41, "band_gap_eV": 4.56, "magnetic_order": "none"}, "notes_on_the_results": {"notes": ["The valence bands are as high at a point near k = (0, 0.17, 0.5), to within 0.01 eV.", "Spin–orbit coupling doesn't change the gap in r²SCAN on this structure, and so is taken not to change HSE06's."], "on_the_method": {"known_error": "In our tests on crystals other than halides to which it gave 4 to 6 eV, HSE06 missed 14 measured band gaps by 0.4 eV on average, nearly always too narrow, and 28 edges of absorption by as much, either way."}}, "run_times": {"this_property": ["HSE06 single point with band energies (69 atoms, 12 k-points, bands at 4 k-points): 56 s on 32 vCPUs (AMD EPYC).", "r²SCAN+SOC single point with band energies (69 atoms, 16 k-points, with a search for the band edges over many further k-points): 5.0 min on 16 vCPUs (AMD EPYC).", "Together these used 1.8 vCPU-hours.", "Of these, the runs added for a study of the band edges with spin–orbit coupling (methods run: r²SCAN+SOC) used 81 vCPU-minutes.", "A calculation may also rest on runs that weren't added for it."]}}